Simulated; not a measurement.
{"formula": "Ba3Br5Cl", "space_group": "C2/c", "property": "electric field gradients and quadrupole couplings", "method": {"name": "r²SCAN+rVV10", "program": "dft", "known_error": "In our tests on 74 crystals, 83 quadrupole couplings of various elements lay typically 10% from the measured ones, and within 25% four times in five, though small ones can be far off."}, "notes": ["The gradients are for atoms at rest. Vzz is the tensor's principal value of largest size. A coupling is the size of eQVzz/h, for the isotope's tabulated quadrupole moment Q (Stone, IAEA, INDC(NDS)-0833, 2021). A site's number counts its element's sites in the structure's order.", "The remaining notes are on the crystal's structure and ground state.", "The gap of a halide in r²SCAN+rVV10 is typically 25 to 35% too narrow, by our tests."], "caution": "Some of these results are doubtful; see the notes after them.", "structure": {"cell": {"a": 17.001, "b": 7.606, "c": 10.761, "beta": 108.47}, "sites": [["Ba", "4a", 0, 0, 0], ["Ba", "8f", 0.1628, 0.4912, 0.3312], ["Br", "4e", 0, 0.7483, 0.25], ["Br", "8f", 0.166, 0.2514, 0.5838], ["Br", "8f", 0.1674, 0.2468, 0.0828], ["Cl", "4e", 0, 0.2446, 0.25]], "relaxed_in": "r²SCAN+rVV10", "starting_structure": "a calculated one from the Alexandria database"}, "values": {"sites": {"Ba1": {"Vzz_1e21_V_per_m2": 1.54, "asymmetry": 0.69, "isotope": "137Ba", "quadrupole_coupling_size_MHz": 8.78, "highest_NQR_line_MHz": 4.73}, "Ba2": {"Vzz_1e21_V_per_m2": 0.85, "asymmetry": 0.46, "isotope": "137Ba", "quadrupole_coupling_size_MHz": 4.86, "highest_NQR_line_MHz": 2.51}, "Br1": {"Vzz_1e21_V_per_m2": 0.98, "asymmetry": 0.82, "isotope": "79Br", "quadrupole_coupling_size_MHz": 7.33, "highest_NQR_line_MHz": 4.05}, "Br2": {"Vzz_1e21_V_per_m2": -0.53, "asymmetry": 0.81, "isotope": "79Br", "quadrupole_coupling_size_MHz": 3.94, "highest_NQR_line_MHz": 2.17}, "Br3": {"Vzz_1e21_V_per_m2": -0.49, "asymmetry": 0.92, "isotope": "79Br", "quadrupole_coupling_size_MHz": 3.67, "highest_NQR_line_MHz": 2.08}, "Cl": {"Vzz_1e21_V_per_m2": -0.095, "asymmetry": 0.63, "Vzz_axis": "at 36° to its shortest bond (to Ba)", "isotope": "35Cl", "quadrupole_coupling_size_MHz": 0.187, "highest_NQR_line_MHz": 0.1}}}, "ground_state": {"method": "r²SCAN+rVV10", "program": "dft", "energy_above_hull_meV_per_atom": 41, "magnetic_order": "none"}, "notes_on_the_results": {"notes": ["By Löwdin's projections, Cl's p orbital along the axis of Vzz holds 1.85 electrons, and the two across it 1.85 each on average. These counts move charge from anions to cations, so they compare only between sites with like neighbours, and to about 0.03 electron. In our tests an imbalance of under 0.2 electron followed the gradient poorly.", "Where the asymmetry is near 1, Vzz's sign and axis say little."]}, "run_times": {"this_property": ["r²SCAN+rVV10 single point with electric field gradients (18 atoms, 60 k-points): 28 s on 16 vCPUs (Intel Xeon).", "r²SCAN+rVV10 single point (18 atoms, 60 k-points): 25 s on 16 vCPUs (Intel Xeon).", "Together these used 14 vCPU-minutes."]}}